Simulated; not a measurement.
{"formula": "SrSb2F12", "space_group": "C2", "property": "one free layer's structure and bands, and the energy to peel it off the crystal", "method": {"name": "r²SCAN+rVV10, with HSE06 for the gap that is marked so", "program": "dft", "known_error": "In our tests its exfoliation energies lay within the wide scatter of measurements for three crystals and 35% under the one measurement for a fourth, the gaps of 11 monolayers were on average a fifth narrower than tunnelling spectra give on a substrate (which itself narrows them), and the ionisation energies of three dichalcogenides were within 0.15 eV of the usual values on a substrate, so that with the narrow gaps their affinities came out 0.4 to 0.6 eV too large, while wide-gap BN's ionisation energy was 1.5 eV too small. Those tests were all without HSE06."}, "notes": ["The layer's other figures leave out spin–orbit coupling.", "The shortest contact between the crystal's layers is F–F.", "The layer was relaxed with about 14 Å of vacuum between its images, keeping its symmetry, and wasn't tested for distortions or unstable vibrations. Its cell is converged to about 0.3% by its stress, with any steps made between relaxations in fixed cells.", "The space group and the ground state are the bulk crystal's, as are the sizes of the errors in the later notes, though their warnings about the method hold for the layer too.", "The remaining notes are on the crystal's structure and ground state.", "The gap of a halide in r²SCAN+rVV10 is typically 25 to 35% too narrow, by our tests."], "caution": "Some of these results are doubtful; see the notes after them.", "structure": {"free_layer": {"layer_group_in_its_standard_setting": "p312", "cell": {"a": 5.211, "b": 5.211, "gamma": 120.0}, "columns": ["element", "x", "y", "height_Å"], "atoms": [["Sr", 0.3333, 0.6667, 0.0], ["Sb", 0.0, 0.0, -2.676], ["Sb", 0.0, 0.0, 2.676], ["F", 0.0222, 0.3192, -3.599], ["F", 0.2971, 0.9778, -3.599], ["F", 0.6808, 0.7029, -3.599], ["F", 0.2972, 0.2716, -1.416], ["F", 0.7284, 0.0255, -1.416], ["F", 0.9745, 0.7028, -1.416], ["F", 0.2972, 0.0255, 1.416], ["F", 0.7284, 0.7028, 1.416], ["F", 0.9745, 0.2716, 1.416], ["F", 0.0222, 0.7029, 3.599], ["F", 0.2971, 0.3192, 3.599], ["F", 0.6808, 0.9778, 3.599]], "relaxed_in": "r²SCAN+rVV10"}, "bulk_crystal": {"cell": {"a": 5.233, "b": 8.953, "c": 9.704, "beta": 100.85}, "sites": [["Sr", "2a", 0, 0, 0], ["Sb", "4c", 0.0968, 0.6645, 0.2809], ["F", "4c", 0.0723, 0.5156, 0.8521], ["F", "4c", 0.1104, 0.8017, 0.8509], ["F", "4c", 0.1663, 0.1791, 0.8513], ["F", "4c", 0.1815, 0.6529, 0.6251], ["F", "4c", 0.2004, 0.0131, 0.625], ["F", "4c", 0.2334, 0.325, 0.6215]], "relaxed_in": "r²SCAN+rVV10", "starting_structure": "a guess, made by putting other elements into another crystal's structure, and relaxing or resizing it with learned potentials"}}, "values": {"exfoliation_energy_meV_per_Å2": 13.0, "exfoliation_energy_meV_per_atom": 20, "layer_band_gap_eV": 6.04, "layer_gap_is_direct": null, "layer_least_direct_gap_eV": 6.11, "layer_least_direct_gap_at": "Γ", "layer_band_gap_hse06_eV": 7.56, "layer_band_gap_with_spin_orbit_eV": 6.04, "layer_ionisation_energy_eV": 11.23, "layer_electron_affinity_eV": 5.19, "layer_magnetic_order": "none", "layer_thickness_between_outermost_nuclei_Å": 7.2, "layer_strain_when_freed_percent": {"least": -0.2, "greatest": 0.6}, "layer_spacing_in_the_crystal_Å": 9.53, "shortest_contact_between_layers_Å": 2.79}, "ground_state": {"method": "r²SCAN+rVV10", "program": "dft", "energy_above_hull_meV_per_atom": 33, "magnetic_order": "none"}, "notes_on_the_results": {"notes": ["The layer's gap comes out indirect, with its valence top at a point 0.9 of the way from Γ to K and its conduction bottom at Γ, but by under 0.1 eV, too little for the method to settle.", "In HSE06, by the DFT code, at the same positions and without spin–orbit coupling, the layer's gap is 7.56 eV, direct or nearly so. The crystal's gap in HSE06 is 7.31 eV.", "In the DFT code's r²SCAN+rVV10, the layer's gap is 6.04 eV with spin–orbit coupling and 6.04 eV without.", "The remaining notes are on the crystal's structure and ground state.", "The crystal's relaxation began in space group P1 with 15 atoms in the primitive cell, and ended within 0.03 Å of the higher symmetry of space group C2.", "The crystal lies 33 meV per atom above another structure of this formula, one built by analogy with a form of AgSb₂F₁₂, in space group P-1."]}, "run_times": {"this_property": ["r²SCAN+rVV10 single point, 9 runs (15 atoms, 75 k-points): 9 to 12 s each on 16 vCPUs (AMD EPYC), summing to 88 s.", "r²SCAN+rVV10 single point, 3 runs (15 atoms, cell with vacuum): from 12 s (16 k-points) to 26 s (25 k-points) on 4 vCPUs (AMD EPYC), summing to 52 s.", "r²SCAN+rVV10 relaxation in a fixed cell, 4 runs (15 atoms, 25 k-points, cell with vacuum, 5 steps): 9 to 13 s each on 16 vCPUs (AMD EPYC), summing to 45 s.", "r²SCAN+rVV10 single point with band energies, 4 runs (15 atoms, 25 k-points, cell with vacuum): from 9 s (bands at 21 k-points) to 16 s (bands at 16 k-points) on 16 vCPUs (AMD EPYC), summing to 48 s.", "HSE06 single point with band energies, 2 runs (15 atoms): 33 s (32 k-points, bands at 1 k-point) and 37 s (16 k-points, bands at 2 k-points, cell with vacuum) on 16 vCPUs (AMD EPYC).", "r²SCAN+rVV10+SOC single point with band energies (15 atoms, 16 k-points, bands at 10 k-points, cell with vacuum): 22 s on 16 vCPUs (AMD EPYC).", "Together these used 76 vCPU-minutes."]}}